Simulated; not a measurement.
{"formula": "CoNi2Sn4", "space_group": "R-3m", "property": "Bader charges", "method": {"name": "r²SCAN, with Bader's analysis of the density", "program": "our DFT code", "known_error": "In our tests on over 100 crystals, our DFT code's and VASP's mean charges of an element differed by 0.01 e in the median, and by about 0.3 e at most, in perchlorates, where our DFT code's match a calculation with all the electrons."}, "notes": ["A Bader charge is not an oxidation state: in a salt it's usually smaller, and in an alloy it also counts how the atoms share the space.", "Our own script averages the atoms' charges, and gives any maximum of the density on a bond between two like atoms of a non-metal or metalloid to those atoms.", "Electrons between the atoms, as in an electride, count as an atom's unless the density has a maximum there.", "The values leave out spin–orbit coupling.", "The remaining notes are on the crystal's structure and ground state.", "r²SCAN puts the magnetic metals Cr, Fe and Co too low in energy beside many of their compounds, so one that has been made can seem unstable, most of all where that element is among its competing phases. r²SCAN puts grey tin, the reference for Sn, about 0.1 eV per atom too far below white tin, the metal (against the real difference in Mehl et al., arXiv:2010.07168). So a metal's formation energy can be about 0.1 eV too high for each Sn atom, as our fit to measured intermetallics also finds, with a wide scatter. That changes its energy above the hull only where elemental Sn is a competing phase.", "r²SCAN can give a metal moments that are too large, or that the real one lacks, and can choose the wrong order."], "values": {"mean_charges_e": {"Co": -0.18, "Ni": -0.52, "Sn": 0.3}, "mean_basin_volumes_Å3": {"Co": 14.2, "Ni": 14.7, "Sn": 21.3}}, "structure": {"cell": {"a": 4.146, "c": 25.939}, "sites": [["Co", "3a", 0, 0, 0], ["Ni", "6c", 0, 0, 0.0942], ["Sn", "6c", 0, 0, 0.2017], ["Sn", "6c", 0, 0, 0.3797]], "relaxed_in": "r²SCAN", "starting_structure": "a calculated one from the Alexandria database"}, "ground_state": {"method": "r²SCAN", "program": "our DFT code", "energy_above_hull_meV_per_atom": 58, "magnetic_order": "antiferromagnetic"}, "notes_on_the_results": {"notes": ["The remaining notes are on the crystal's structure and ground state.", "Another structure of this formula, one from Alexandria in space group C2/m, lies 12 meV per atom below the crystal."]}, "run_times": {"this_property": ["Our DFT code, r²SCAN single point with Bader charges (14 atoms, 384 k-points, spin-polarised): 61 s on 16 vCPUs (AMD EPYC)."]}}